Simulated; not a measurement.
{"material": "P6₄22 TaSi₂(10-10) on Fm-3m HfC(100)", "family": "joints between two conductors", "design": {"substrate": "HfC", "film": "TaSi2", "fit": 1}, "method": "One abrupt interface between two stoichiometric slabs in vacuum, at 0 K, with the film strained to the substrate. Indices are on the axes of each space group's standard setting. Each crystal was relaxed beforehand in r²SCAN+rVV10 in VASP. The learned potential PET-MAD ranked its faces and endings, and with D3 chose the arrangement, and but for magnetic metals and some other magnets set the film's thinning and inner displacements and each slab's far face, which DFT holds as they are. r²SCAN+rVV10 in our DFT code (PAW, 480 eV, dipole correction) relaxed up to 6 Å on each side of the interface, and the same atoms of each slab alone, for up to three pairs of endings. The values are those of the pair with the highest work of separation less the cost of its two cuts, which is the potential's less what the bare slabs gain in DFT.", "check_against_measurements": {"summary": "The works were compared with published values for 30 pairs. The 6 pairs of solid elements, whose values rest on estimated surface energies, were 0.27 J/m² off (root mean square), but the 24 of a metal on a carbide, nitride or boride, mostly measured as liquid drops and then raised by 28% (the median by which the solid metals' calculated surface energies exceed their liquids' measured surface tensions), were 1.3 J/m² too high on average, and their differences hardly beat predicting none (1.15 against 1.26 J/m²). The work functions of 41 faces, nearly all of elements, were 0.31 eV off, and 0.11 eV too low on average. Works between other compounds, and the distance, are unchecked. About a fifth of the library was added after this comparison: most of its magnets, ordered alloys and semimetals, every crystal of over 24 atoms, and those with Pr, Nd or a noble gas.", "properties": {"work of separation": {"bar": "missed, with an error in a change of 1.18 J/m², against a bar of 0.45 and 1.44 for predicting no change", "least_change_taken_as_resolved": "1.45 J/m²"}, "contact potential": {"bar": "missed, with an error in a change of 0.41 eV, against a bar of 0.30 and 0.82 for predicting no change", "least_change_taken_as_resolved": "0.45 eV"}}}, "warnings": ["Nothing tests how far the two crystals would react in time, or whether this interface could be grown. Other faces, endings or oxygen contents can give very different values."], "substrate": {"formula": "HfC", "space_group": "Fm-3m", "lattice_lengths_A": [4.632, 4.632, 4.632], "face": "(100)", "cells_in_the_ending": 1, "outer_planes_before_relaxing": "HfC, HfC at 2.3 Å", "on_the_relaxed_bare_face": "each element's outermost atom lies at a depth of 0.0 Å for C and 0.1 Å for Hf", "bare_work_function_eV": 4.17}, "film": {"formula": "TaSi2", "space_group": "P6_422", "lattice_lengths_A": [4.767, 4.767, 6.553], "face": "(10-10)", "cells_in_the_ending": 1, "outer_planes_before_relaxing": "Ta, Si₂ at 0.7 Å, Si at 1.3 Å, Ta₂ at 2.1 Å", "on_the_relaxed_bare_face": "each element's outermost atom lies at a depth of 0.0 Å for Ta and 0.3 Å for Si", "note": "The lattice lengths are the unstrained crystal's, and the bare levels the strained film's.", "bare_work_function_eV": 3.9}, "fit": "2 cells of TaSi₂(10-10) on 6 of HfC(100), with [0001] along [011], in 64.4 Å² and 114 atoms; the film is strained by +3.1% and +0.0% in the plane and −0.2% along its normal", "values": {"work_of_separation_J_per_m2": 2.8, "shortest_distance_across_A": 1.94, "contact_potential_eV": -0.27}, "standard_errors": {}, "definitions": {"work_of_separation_J_per_m2": "The energy to part the interface into two relaxed slabs, with the film still strained.", "shortest_distance_across_A": "The shortest distance between an atom of the substrate and one of the film.", "contact_potential_eV": "The film's work function less the substrate's, on the bare faces that join."}, "search": ["the learned potential PET-MAD, with D3's dispersion, relaxed 32 placings of 2 pairs of endings, and has a work of separation of 2.92 J/m² for this one", "HfC ends, before relaxing and in one cell of its face, in HfC, HfC at 2.3 Å", "TaSi₂ ends, before relaxing and in one cell of its face, in Ta, Si₂ at 0.7 Å, Si at 1.3 Å, Ta₂ at 2.1 Å", "TaSi₂ is chiral, and the search may have laid it in either hand"], "other_endings": ["in the same DFT with TaSi₂ ending in Si₂, Si at 0.7 Å, Ta₂ at 1.4 Å, Si at 2.2 Å, which ranks 0.31 J/m² behind: contact potential +0.27 eV and work of separation 2.48 J/m², with a bare work function of 4.44 eV for TaSi₂ and Si–C nearest across (its joined cell's furthest atom, of Si, moved 0.77 Å)"], "bonding": "shortest distance across 1.94 Å (Si–C, the film's atom first); contacts within 1.17 times their covalent radii and 0.7 Å of both atoms' shortest: Si–C 3.1 per nm² at 1.94 Å, Ta–C 3.1 per nm² at 2.14 Å, Si–Hf 3.1 per nm² at 2.79 Å", "structure": {"cell_A": [[6.551, 0.0, 0.0], [0.0, 9.826, 0.0], [0.0, 0.0, 35.84]], "symbols": "Hf C Hf C Hf C Hf C Hf C Hf C Hf C Hf C Hf C Hf C Hf C Hf C Hf C Hf C Hf C Hf C Hf C Hf C Hf C Hf C Hf C Hf C Hf C Hf C Hf C Hf C Hf C Hf C Hf C Hf C Si Si Si Ta Ta Si Si Si Ta Si Si Si Ta Ta Si Si Si Ta Si Si Si Ta Ta Si Si Si Ta Si Si Si Ta Ta Si Si Si Ta Si Si Si Ta Ta Si Si Si Ta Si Si Si Ta Ta Si Si Si Ta", "substrate_atoms": 60, "positions_from_the_learned_potential_A": [[6.55, 9.83, 6.81], [1.64, 1.63, 6.73], [1.64, 1.64, 9.07], [6.55, 9.82, 9.01], [0.0, 0.0, 11.34], [1.64, 1.64, 11.34], [1.64, 1.65, 13.67], [0.01, 0.01, 13.64], [6.53, 9.73, 15.82], [1.66, 1.59, 16.05], [6.55, 3.28, 6.81], [1.64, 4.91, 6.73], [1.64, 4.91, 9.07], [6.55, 3.27, 9.01], [-0.0, 3.28, 11.34], [1.64, 4.91, 11.34], [1.64, 4.91, 13.67], [0.0, 3.28, 13.75], [0.02, 3.3, 16.02], [1.62, 4.96, 16.05], [6.55, 6.55, 6.81], [1.64, 8.19, 6.73], [1.64, 8.19, 9.07], [6.55, 6.55, 9.01], [-0.0, 6.55, 11.34], [1.64, 8.19, 11.34], [1.64, 8.19, 13.58], [6.55, 6.53, 13.63], [6.51, 6.62, 15.81], [1.64, 8.19, 15.95], [3.27, 9.83, 6.81], [4.91, 1.63, 6.73], [4.91, 1.64, 9.07], [3.27, 9.82, 9.01], [3.28, -0.0, 11.34], [4.91, 1.64, 11.34], [4.93, 1.66, 13.66], [3.28, 0.01, 13.63], [3.33, 9.76, 15.81], [4.95, 1.63, 16.03], [3.27, 3.28, 6.81], [4.91, 4.91, 6.73], [4.91, 4.91, 9.07], [3.27, 3.27, 9.01], [3.28, 3.28, 11.34], [4.91, 4.91, 11.34], [4.9, 4.89, 13.66], [3.28, 3.27, 13.75], [3.26, 3.26, 16.02], [4.88, 4.92, 16.03], [3.27, 6.55, 6.81], [4.91, 8.19, 6.73], [4.91, 8.19, 9.07], [3.27, 6.55, 9.01], [3.28, 6.55, 11.34], [4.91, 8.19, 11.34], [4.92, 8.19, 13.57], [3.27, 6.54, 13.64], [3.31, 6.65, 15.82], [4.91, 8.19, 15.84], [3.62, 4.34, 29.11], [6.23, 2.23, 29.11], [1.64, 5.74, 28.73], [3.82, 2.0, 28.0], [6.02, 4.56, 28.0], [1.64, 3.28, 27.38], [5.99, 2.13, 26.57], [3.85, 4.44, 26.56], [1.64, 0.83, 25.96], [3.81, 2.12, 25.31], [6.03, 4.45, 25.31], [1.65, 3.28, 24.69], [3.81, 4.51, 23.93], [6.02, 2.05, 23.93], [1.64, 0.83, 23.23], [6.0, 4.58, 22.54], [3.84, 1.99, 22.54], [1.64, 3.28, 21.92], [3.83, 4.53, 21.16], [6.0, 2.04, 21.16], [1.68, 5.75, 20.71], [3.76, 2.0, 19.88], [6.08, 4.56, 19.88], [1.64, 3.28, 19.15], [5.39, 1.49, 17.92], [4.44, 5.06, 17.93], [1.59, 0.95, 18.08], [3.62, 9.25, 29.11], [6.23, 7.15, 29.11], [1.64, 0.83, 28.73], [3.82, 6.92, 28.0], [6.02, 9.48, 28.0], [1.64, 8.19, 27.38], [5.99, 7.04, 26.57], [3.85, 9.35, 26.56], [1.64, 5.74, 25.96], [3.81, 7.03, 25.31], [6.03, 9.36, 25.31], [1.65, 8.2, 24.69], [3.81, 9.43, 23.93], [6.02, 6.97, 23.93], [1.65, 5.74, 23.23], [6.01, 9.51, 22.53], [3.83, 6.89, 22.53], [1.64, 8.2, 21.94], [3.82, 9.49, 21.25], [6.01, 6.9, 21.25], [1.6, 0.82, 20.71], [3.81, 6.98, 19.83], [6.02, 9.41, 19.83], [1.64, 8.19, 19.16], [6.12, 6.98, 18.55], [3.72, 9.41, 18.55], [1.69, 5.62, 18.07]], "relaxed_positions_A": [[6.55, 9.83, 6.81], [1.64, 1.63, 6.73], [1.64, 1.64, 9.07], [6.55, 9.82, 9.01], [0.0, 0.0, 11.34], [1.64, 1.64, 11.34], [1.64, 1.64, 13.66], [0.0, 0.01, 13.66], [6.53, 9.74, 15.85], [1.66, 1.59, 16.07], [6.55, 3.28, 6.81], [1.64, 4.91, 6.73], [1.64, 4.91, 9.07], [6.55, 3.27, 9.01], [0.0, 3.28, 11.34], [1.64, 4.91, 11.34], [1.63, 4.91, 13.66], [0.0, 3.28, 13.76], [0.02, 3.29, 16.02], [1.61, 4.96, 16.07], [6.55, 6.55, 6.81], [1.64, 8.19, 6.73], [1.64, 8.19, 9.07], [6.55, 6.55, 9.01], [0.0, 6.55, 11.34], [1.64, 8.19, 11.34], [1.64, 8.19, 13.6], [6.55, 6.54, 13.64], [6.52, 6.61, 15.85], [1.64, 8.19, 15.92], [3.27, 9.83, 6.81], [4.91, 1.63, 6.73], [4.91, 1.64, 9.07], [3.27, 9.82, 9.01], [3.28, 0.0, 11.34], [4.91, 1.64, 11.34], [4.92, 1.65, 13.67], [3.28, 0.02, 13.64], [3.31, 9.77, 15.85], [4.94, 1.63, 16.05], [3.27, 3.28, 6.81], [4.91, 4.91, 6.73], [4.91, 4.91, 9.07], [3.27, 3.27, 9.01], [3.28, 3.28, 11.34], [4.91, 4.91, 11.34], [4.9, 4.9, 13.67], [3.27, 3.27, 13.76], [3.26, 3.26, 16.02], [4.89, 4.92, 16.05], [3.27, 6.55, 6.81], [4.91, 8.19, 6.73], [4.91, 8.19, 9.07], [3.27, 6.55, 9.01], [3.28, 6.55, 11.34], [4.91, 8.19, 11.34], [4.91, 8.19, 13.59], [3.27, 6.54, 13.66], [3.3, 6.64, 15.85], [4.91, 8.19, 15.88], [3.62, 4.33, 29.2], [6.23, 2.23, 29.2], [1.64, 5.74, 28.82], [3.82, 2.0, 28.1], [6.02, 4.56, 28.09], [1.64, 3.27, 27.47], [5.99, 2.13, 26.66], [3.85, 4.44, 26.66], [1.64, 0.82, 26.05], [3.8, 2.11, 25.4], [6.03, 4.45, 25.4], [1.64, 3.28, 24.78], [3.81, 4.51, 24.02], [6.02, 2.05, 24.03], [1.64, 0.83, 23.3], [5.99, 4.57, 22.6], [3.84, 1.99, 22.6], [1.64, 3.28, 22.0], [3.82, 4.52, 21.21], [6.01, 2.04, 21.21], [1.69, 5.73, 20.77], [3.76, 1.99, 19.93], [6.07, 4.58, 19.93], [1.64, 3.28, 19.2], [5.34, 1.46, 17.94], [4.48, 5.09, 17.94], [1.59, 0.98, 18.11], [3.62, 9.25, 29.2], [6.23, 7.14, 29.2], [1.64, 0.82, 28.82], [3.82, 6.91, 28.1], [6.02, 9.47, 28.09], [1.64, 8.19, 27.47], [5.99, 7.04, 26.66], [3.85, 9.35, 26.66], [1.64, 5.74, 26.05], [3.8, 7.02, 25.4], [6.03, 9.36, 25.4], [1.64, 8.19, 24.78], [3.81, 9.42, 24.02], [6.02, 6.96, 24.03], [1.64, 5.73, 23.3], [6.0, 9.51, 22.58], [3.83, 6.88, 22.58], [1.64, 8.19, 21.99], [3.8, 9.5, 21.3], [6.03, 6.88, 21.3], [1.59, 0.83, 20.77], [3.83, 6.97, 19.86], [6.0, 9.42, 19.86], [1.64, 8.19, 19.19], [6.14, 6.95, 18.59], [3.69, 9.44, 18.59], [1.69, 5.58, 18.11]], "largest_force_eV_per_A": 0.039}, "run_times": ["structure search with the learned potential PET-MAD and D3 (114 atoms): 216 s on 16 vCPUs (AMD EPYC).", "r²SCAN+rVV10 relaxation of a slab in our DFT code, 5 runs (54 to 114 atoms): 40 to 526 s each on 16 vCPUs (AMD EPYC, Intel Xeon).", "r²SCAN+rVV10 single point of a slab in our DFT code, 5 runs (54 to 114 atoms): 25 to 281 s each on 16 vCPUs (AMD EPYC, Intel Xeon)."]}